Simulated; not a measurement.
{"molecule": "NiCl2(tmeda)", "what": "How dichloro(tetramethylethylenediamine)nickel ionises, takes up an electron and breaks into ions, in the gas", "formula": "C6H16Cl2N2Ni", "ligands": {"tmeda": "tetramethylethylenediamine"}, "about": "Each species is calculated as one molecule in vacuum, in its lowest form found. Molecules are chosen to fill series, and some have never been made.", "series": ["The ions of MCl2(tmeda), in the gas", "The ions of NiCl2L (L neutral), in the gas", "Ions by the loss of Cl from MCl2(tmeda), in the gas", "Ions by the loss of Cl from NiCl2L (L neutral), in the gas", "Ions by the loss of tmeda from MCl2(tmeda), in the gas", "Ions by the loss of L from NiCl2L (L neutral), in the gas"], "method": {"program": "PySCF 2.15.1, with density fitting. Our own code converges most of its orbitals, by direct minimisation, moves the atoms, and does some of its sums in a faster order.", "structures": "Relaxed in ωB97X-D3(BJ) and def2-TZVP (def2-SVP on C and H past 12 atoms), with core potentials beyond Kr, and with diffuse s and p functions for an anion. Differences of its forces gave the harmonic vibrations. Hirshfeld's charges and spins rest on spherical, spin-restricted Hartree–Fock atoms in their ground configurations, with fractional fillings.", "search": "A neutral's shapes, conformers and spins were searched with the learned potential OrbMol-v2, and then with DFT. Each ion was relaxed in its likely spins, first in def2-SVP, from the neutral's structure, from forms that the potential proposed and, with up to 8 atoms, from stretched and bent ones. It's the lowest form that any start reached, even if its bonds changed. Other isomers weren't searched for, and may lie lower. For tmeda⁺, a low form with other bonds that the search had passed over was then tried in ωB97M-V. Whatever its spin, such a further form is given only if, with the shared terms, it's over 0.05 eV below the first in ωB97M-V, and below it in another functional too.", "energies": "Differences of single points on those structures, with all electrons and scalar relativity (X2C), in x2c-TZVPPall with diffuse s, p and d functions (on H, x2c-TZVPall with a diffuse s). Each electronic state is the lowest found in ωB97X-D3(BJ), and the other methods start from it. Open shells are unrestricted, and so is a singlet where that was found to lower it. The main method is ωB97M-V, whose VV10 term is added after convergence, and B2GP-PLYP is a double hybrid. Each species has the spin that is lowest in ωB97M-V, unless all three other functionals put another lower. PBE0, and r²SCAN more so, tend to spread a hole or an extra electron too widely, which makes such ions too stable. An anion counts only if it holds its electron, in ωB97M-V and at its own structure, since the energy of one that doesn't depends on the basis.", "shared_terms": "Every method's value includes the same spin–orbit shift, from two-component X2C with Boettger's screening, in a split-valence basis, with 30% exact and 70% non-collinear Slater exchange, whose spin part is scaled where a transition metal's spin would otherwise change. In tests that scaling itself lowered a state by up to 0.14 eV (2% of an ionisation energy), and which states had it isn't recorded. The shift can also miss much of a degenerate level's lowering, which matters most in small radicals of heavy metals. Adiabatic values and thresholds are for 0 K, with the same unscaled zero-point energies. Vertical ones have none. An affinity is positive where the anion lies below the neutral.", "neutrals_whose_search_was_refined_in_PBE0-D3(BJ)_in_dft": ["NiCl2(tmeda)", "NiCl(tmeda)", "NiCl2", "tmeda"]}, "checks_against_measurements": ["On 24 measured vertical ionisation energies of transition metals' compounds (d⁰ and d¹⁰ halides and oxides, metallocenes and two carbonyls), ωB97M-V is off by a mean of 0.22 eV (2.3%), which passes the limit of 5% that was set beforehand, as do its trends. It had no case like this one, so this counts as unchecked.", "On 23 measured adiabatic ionisation energies of transition metals' compounds (small oxides, carbonyls, Cp compounds and three monofluorides), ωB97M-V is off by a mean of 0.22 eV (2.9%), which passes the limit of 5% that was set beforehand, as do its trends. It had no case like this one, so this counts as unchecked.", "On 36 measured adiabatic electron affinities of transition metals' compounds (mostly oxides and carbonyls, with only two halides), ωB97M-V is off by a mean of 0.20 eV (9.8%), which passes the limit of 12% that was set beforehand, as do its trends. It had no case like this one, so this counts as unchecked.", "On 14 measured vertical detachment energies (two thirds of them of metal halides' closed-shell anions), ωB97M-V is off by a mean of 0.13 eV (2.7%), but that is too few to judge. It gave no value for 1 more. Its mean signed error is -2.0%, and its largest is 0.22 eV. Its differences between related molecules are 17% off, and 5 of the 5 that are clearly not zero have the right sign. The other methods' mean errors are PBE0-D3(BJ) 11.1% on 14, r²SCAN-D4 15.0% on 14, B2GP-PLYP-D3(BJ) 5.4% on 14, CCSD(T) 1.2% on 14.", "On 16 measured thresholds of dissociative ionisation (of halomethanes, three hydrides and three carbonyls), ωB97M-V is off by a mean of 0.25 eV (2.1%), which passes the limit of 3% that was set beforehand, as do its trends. It had no case like this one, so this counts as unchecked.", "Vertical affinities and the other thresholds have no check of their own."], "check_of_the_search": "120 of these molecules, of up to 25 atoms, were drawn at random and calculated again from other starts, with twice the search. Of 63 main-group ones, 59 kept their ionisation energies and adiabatic affinity within 0.05 eV (about 0.5% of an ionisation energy), and in 1 a value changed by over 0.2 eV or only one search found the ion. Of 57 with a transition metal, 54 kept their ionisation energies and adiabatic affinity within 0.05 eV (about 0.5% of an ionisation energy), and in none a value changed by over 0.2 eV or only one search found the ion.", "check_in_a_second_code": "Psi4 1.11 repeated ωB97M-V's single points for 56 small molecules drawn at random, from its own first guess and with no search for the electronic state. Of 99 adiabatic ionisation energies and affinities, 88 agree within 0.02 eV (about 0.2% of an ionisation energy, or 1% of an affinity), and 9 differ by over 0.1 eV. In 8 of those Psi4's total energies are the higher, as they would be if it stopped in a higher state. The median difference is 0.3 meV. ", "doubts": ["Some of these results are doubtful; see the notes after them."], "ionisation": {"vertical_ionisation_energy": {"eV": {"ωB97M-V": 8.83, "PBE0-D3(BJ)": 8.42, "r²SCAN-D4": 7.91, "B2GP-PLYP-D3(BJ)": 8.82}, "agreement": "They agree on its sign, and span 0.92 eV (10% of ωB97M-V's).", "of_which_eV": {"spin–orbit": -0.01}}, "adiabatic_ionisation_energy": {"eV": {"ωB97M-V": 8.44, "PBE0-D3(BJ)": 8.07, "r²SCAN-D4": 7.58, "B2GP-PLYP-D3(BJ)": 8.37}, "agreement": "They agree on its sign, and span 0.86 eV (10% of ωB97M-V's).", "of_which_eV": {"zero-point": 0.03, "spin–orbit": 0.0}}, "the_ion's_relaxation_from_the_neutral's_structure_in_ωB97M-V_eV": -0.44, "the_orbital_that_is_emptied_in_ωB97M-V": {"percent_on": {"Ni 3d": 60, "Cl 3p": 38}, "rms_radius_Å": 1.6, "without_that_electron_it_is_a": "quartet"}}, "attachment": {"vertical_electron_affinity": {"eV": {"ωB97M-V": 0.51, "PBE0-D3(BJ)": 0.41, "r²SCAN-D4": 0.55, "B2GP-PLYP-D3(BJ)": 0.92}, "agreement": "They agree on its sign, and span 0.51 eV (100% of ωB97M-V's).", "of_which_eV": {"spin–orbit": 0.01}}, "adiabatic_electron_affinity": {"the_ion_is": "rearranged", "eV": {"ωB97M-V": 1.02, "PBE0-D3(BJ)": 0.93, "r²SCAN-D4": 0.85, "B2GP-PLYP-D3(BJ)": 1.36}, "agreement": "They agree on its sign, and span 0.51 eV (50% of ωB97M-V's).", "of_which_eV": {"zero-point": 0.11, "spin–orbit": 0.0}}, "anion's_vertical_detachment_energy": {"the_ion_is": "rearranged", "eV": {"ωB97M-V": 2.18, "PBE0-D3(BJ)": 2.07, "r²SCAN-D4": 2.0, "B2GP-PLYP-D3(BJ)": 2.6}, "agreement": "They agree on its sign, and span 0.60 eV (28% of ωB97M-V's).", "of_which_eV": {"spin–orbit": -0.01}}, "the_ion's_relaxation_from_the_neutral's_structure_in_ωB97M-V_eV": -0.41, "the_extra_electron's_orbital_in_the_relaxed_anion_in_ωB97M-V": {"percent_on": {"Ni 3d": 91, "Cl 3p": 8}, "rms_radius_Å": 1.1, "without_that_electron_it_is_a": "triplet"}, "notes": ["NiCl2(tmeda)⁻ has 1 stretched or broken Ni–N bond (4.24 Å).", "A spectrum is unlikely to show the adiabatic value, since that form is so unlike the neutral, and a barrier may lie between them."]}, "breaking": {"a_threshold_is": "The least energy that an electron has to bring, for two parts at rest in their lowest forms. An ion can appear later than that, since no barrier or rate of breaking is calculated, and attachment happens only at the molecule's resonances, which aren't calculated either. A negative threshold means that the step gives out energy. To break a bond into neutrals or an ion pair, an electron usually has to excite the molecule first, which can take several eV more than the energy given. Only the breaks that are listed were calculated, and another, such as one within a ligand or the loss of H2 or HX, may need less.", "breaks": [{"parts": [{"species": "NiCl(tmeda)", "name": "chloro(tetramethylethylenediamine)nickel", "spins": {"NiCl(tmeda)": "doublet", "NiCl(tmeda)⁺": "triplet"}, "in_ωB97M-V_eV": {"adiabatic ionisation energy": 6.06}, "notes": ["No form of NiCl(tmeda)⁻ was found that holds its electron and lies less than 1 eV above NiCl(tmeda), in ωB97X-D3(BJ) and without zero-point energy."]}, {"species": "Cl", "name": "chlorine atom", "spins": {"Cl": "doublet", "Cl⁺": "triplet", "Cl⁻": "singlet"}, "in_ωB97M-V_eV": {"adiabatic ionisation energy": 12.99, "adiabatic electron affinity": 3.59}}], "thresholds": [{"bond dissociation energy at 0 K": "NiCl2(tmeda) → NiCl(tmeda) + Cl", "eV": {"ωB97M-V": 3.7, "PBE0-D3(BJ)": 3.7, "r²SCAN-D4": 3.81, "B2GP-PLYP-D3(BJ)": 3.16}, "agreement": "They agree on its sign, and span 0.65 eV (18% of ωB97M-V's).", "of_which_eV": {"zero-point": -0.08, "spin–orbit": -0.04}}, {"dissociative ionisation": "e⁻ + NiCl2(tmeda) → NiCl(tmeda)⁺ + Cl + 2 e⁻", "eV": {"ωB97M-V": 9.75, "PBE0-D3(BJ)": 9.63, "r²SCAN-D4": 9.67, "B2GP-PLYP-D3(BJ)": 9.67}, "agreement": "They agree on its sign, and span 0.12 eV (1% of ωB97M-V's).", "of_which_eV": {"zero-point": -0.04, "spin–orbit": -0.04}, "dissociation_energy_of_NiCl2(tmeda)⁺_into_these_in_ωB97M-V_eV": 1.32}, {"dissociative ionisation": "e⁻ + NiCl2(tmeda) → NiCl(tmeda) + Cl⁺ + 2 e⁻", "eV": {"ωB97M-V": 16.68, "PBE0-D3(BJ)": 16.67, "r²SCAN-D4": 16.84, "B2GP-PLYP-D3(BJ)": 16.04}, "agreement": "They agree on its sign, and span 0.80 eV (5% of ωB97M-V's).", "of_which_eV": {"zero-point": -0.08, "spin–orbit": -0.01}, "dissociation_energy_of_NiCl2(tmeda)⁺_into_these_in_ωB97M-V_eV": 8.24}, {"dissociative attachment": "e⁻ + NiCl2(tmeda) → NiCl(tmeda) + Cl⁻", "eV": {"ωB97M-V": 0.11, "PBE0-D3(BJ)": 0.18, "r²SCAN-D4": 0.24, "B2GP-PLYP-D3(BJ)": -0.35}, "agreement": "They disagree on its sign, and span 0.59 eV (536% of ωB97M-V's).", "of_which_eV": {"zero-point": -0.08, "spin–orbit": 0.0}, "dissociation_energy_of_NiCl2(tmeda)⁻_into_these_in_ωB97M-V_eV": 1.13}, {"ion pair": "e⁻ + NiCl2(tmeda) → NiCl(tmeda)⁺ + Cl⁻ + e⁻", "eV": {"ωB97M-V": 6.17, "PBE0-D3(BJ)": 6.11, "r²SCAN-D4": 6.1, "B2GP-PLYP-D3(BJ)": 6.16}, "agreement": "They agree on its sign, and span 0.07 eV (1% of ωB97M-V's).", "of_which_eV": {"zero-point": -0.04, "spin–orbit": 0.0}}]}, {"parts": [{"species": "NiCl2", "name": "nickel dichloride", "spins": {"NiCl2": "triplet", "NiCl2⁺": "doublet", "NiCl2⁻": "doublet"}, "in_ωB97M-V_eV": {"adiabatic ionisation energy": 11.39, "adiabatic electron affinity": 2.96}}, {"species": "tmeda", "name": "tetramethylethylenediamine", "spins": {"tmeda": "singlet", "tmeda⁺": "doublet"}, "in_ωB97M-V_eV": {"adiabatic ionisation energy": 7.19}, "notes": ["No form of tmeda⁻ was found that holds its electron and lies less than 1 eV above tmeda, in ωB97X-D3(BJ) and without zero-point energy."]}], "thresholds": [{"bond dissociation energy at 0 K": "NiCl2(tmeda) → NiCl2 + tmeda", "eV": {"ωB97M-V": 2.39, "PBE0-D3(BJ)": 2.33, "r²SCAN-D4": 2.32, "B2GP-PLYP-D3(BJ)": 2.57}, "agreement": "They agree on its sign, and span 0.25 eV (10% of ωB97M-V's).", "of_which_eV": {"zero-point": -0.14, "spin–orbit": -0.01}}, {"dissociative ionisation": "e⁻ + NiCl2(tmeda) → NiCl2⁺ + tmeda + 2 e⁻", "eV": {"ωB97M-V": 13.78, "PBE0-D3(BJ)": 13.59, "r²SCAN-D4": 13.66, "B2GP-PLYP-D3(BJ)": 14.0}, "agreement": "They agree on its sign, and span 0.41 eV (3% of ωB97M-V's).", "of_which_eV": {"zero-point": -0.15, "spin–orbit": -0.01}, "dissociation_energy_of_NiCl2(tmeda)⁺_into_these_in_ωB97M-V_eV": 5.34}, {"dissociative ionisation": "e⁻ + NiCl2(tmeda) → NiCl2 + tmeda⁺ + 2 e⁻", "eV": {"ωB97M-V": 9.58, "PBE0-D3(BJ)": 9.12, "r²SCAN-D4": 8.92, "B2GP-PLYP-D3(BJ)": 9.52}, "agreement": "They agree on its sign, and span 0.66 eV (7% of ωB97M-V's).", "of_which_eV": {"zero-point": -0.17, "spin–orbit": -0.01}, "dissociation_energy_of_NiCl2(tmeda)⁺_into_these_in_ωB97M-V_eV": 1.14}, {"dissociative attachment": "e⁻ + NiCl2(tmeda) → NiCl2⁻ + tmeda", "eV": {"ωB97M-V": -0.56, "PBE0-D3(BJ)": -0.5, "r²SCAN-D4": -0.32, "B2GP-PLYP-D3(BJ)": -0.87}, "agreement": "They agree on its sign, and span 0.55 eV (98% of ωB97M-V's).", "of_which_eV": {"zero-point": -0.15, "spin–orbit": -0.04}, "dissociation_energy_of_NiCl2(tmeda)⁻_into_these_in_ωB97M-V_eV": 0.46}, {"ion pair": "e⁻ + NiCl2(tmeda) → NiCl2⁻ + tmeda⁺ + e⁻", "eV": {"ωB97M-V": 6.63, "PBE0-D3(BJ)": 6.3, "r²SCAN-D4": 6.28, "B2GP-PLYP-D3(BJ)": 6.09}, "agreement": "They agree on its sign, and span 0.54 eV (8% of ωB97M-V's).", "of_which_eV": {"zero-point": -0.18, "spin–orbit": -0.04}}]}], "notes": ["In ωB97M-V the lowest dissociative ionisation here is e⁻ + NiCl2(tmeda) → NiCl2 + tmeda⁺ + 2 e⁻, at 9.58 eV. It's the lowest in the other methods too.", "In ωB97M-V the lowest dissociative attachment here is e⁻ + NiCl2(tmeda) → NiCl2⁻ + tmeda, at -0.56 eV. It's the lowest in the other methods too."]}, "structures": [{"species": "NiCl2(tmeda)", "spin": "triplet", "⟨S²⟩_in_ωB97M-V": 2.01, "spins_relaxed": ["singlet", "triplet"], "in_ωB97X-D3(BJ)": {"parts": [{"part": "Ni", "count": 1, "Hirshfeld_charge_e": 0.28, "Hirshfeld_spin": 1.71}, {"part": "Cl", "count": 2, "distances_Å": {"Ni–Cl": 2.214}, "Hirshfeld_charge_e": -0.37, "Hirshfeld_spin": 0.07}, {"part": "tmeda", "count": 1, "distances_Å": {"Ni–N": [2.088, 2.088]}, "Hirshfeld_charge_e": 0.46, "Hirshfeld_spin": 0.16}], "angles_degrees": {"Cl–Ni–Cl": [141], "Cl–Ni–N": [104], "N–Ni–N": [88]}, "zero_point_energy_eV": 6.313, "atoms_Å": "Ni 0.000 0.000 0.000; Cl -1.186 -0.685 1.739; Cl 0.726 1.863 -0.952; C 1.987 -1.719 1.373; N 1.668 -1.255 0.010; C 2.853 -0.594 -0.567; C 1.224 -2.385 -0.832; C 0.442 -1.880 -2.035; N -0.745 -1.116 -1.599; C -1.230 -0.247 -2.686; C -1.833 -2.018 -1.178; H 2.822 -2.443 1.351; H 1.097 -2.173 1.824; H 2.276 -0.855 1.986; H 3.706 -1.296 -0.594; H 3.109 0.281 0.042; H 2.636 -0.228 -1.577; H 2.088 -2.990 -1.161; H 0.586 -3.030 -0.213; H 1.068 -1.205 -2.634; H 0.147 -2.724 -2.684; H -1.545 -0.851 -3.556; H -0.440 0.457 -2.974; H -2.088 0.336 -2.323; H -2.668 -1.421 -0.794; H -2.172 -2.632 -2.032; H -1.501 -2.666 -0.359"}}, {"species": "NiCl2(tmeda)⁺", "spin": "quartet", "⟨S²⟩_in_ωB97M-V": 3.76, "spins_relaxed": ["doublet", "quartet"], "electronic_energies_of_other_low_spins_over_this_one_eV": {"doublet": {"ωB97M-V": 0.12, "PBE0-D3(BJ)": 0.2, "r²SCAN-D4": 0.16, "B2GP-PLYP-D3(BJ)": 0.42}}, "starts_relaxed": {"by the learned potential": 44, "by DFT": 6}, "in_ωB97X-D3(BJ)": {"parts": [{"part": "Ni", "count": 1, "Hirshfeld_charge_e": 0.37, "Hirshfeld_spin": 1.9}, {"part": "Cl", "count": 2, "distances_Å": {"Ni–Cl": 2.092}, "Hirshfeld_charge_e": -0.12, "Hirshfeld_spin": 0.36}, {"part": "tmeda", "count": 1, "distances_Å": {"Ni–N": [2.04, 2.041]}, "Hirshfeld_charge_e": 0.86, "Hirshfeld_spin": 0.38}], "angles_degrees": {"Cl–Ni–Cl": [117], "Cl–Ni–N": [112], "N–Ni–N": [89]}, "zero_point_energy_eV": 6.348, "atoms_Å": "Ni 0.000 0.000 0.000; Cl -1.168 -0.235 1.720; Cl 0.496 1.954 -0.559; C 1.949 -1.660 1.411; N 1.637 -1.217 0.030; C 2.810 -0.504 -0.539; C 1.225 -2.364 -0.825; C 0.430 -1.868 -2.025; N -0.741 -1.069 -1.572; C -1.227 -0.169 -2.647; C -1.853 -1.941 -1.114; H 2.813 -2.343 1.396; H 1.079 -2.168 1.843; H 2.189 -0.782 2.025; H 3.674 -1.187 -0.565; H 3.043 0.364 0.088; H 2.591 -0.149 -1.553; H 2.113 -2.928 -1.155; H 0.616 -3.038 -0.208; H 1.050 -1.222 -2.660; H 0.093 -2.716 -2.643; H -1.588 -0.769 -3.498; H -0.416 0.492 -2.974; H -2.050 0.444 -2.258; H -2.669 -1.315 -0.734; H -2.213 -2.548 -1.960; H -1.519 -2.600 -0.304"}}, {"species": "NiCl2(tmeda)⁻", "spin": "doublet", "⟨S²⟩_in_ωB97M-V": 0.76, "spins_relaxed": ["doublet", "quartet"], "starts_relaxed": {"by the learned potential": 26, "by DFT": 4}, "in_ωB97X-D3(BJ)": {"parts": [{"part": "Ni", "count": 1, "Hirshfeld_charge_e": -0.05, "Hirshfeld_spin": 0.94}, {"part": "Cl", "count": 1, "distances_Å": {"Ni–Cl": 2.255}, "Hirshfeld_charge_e": -0.45, "Hirshfeld_spin": 0.02}, {"part": "Cl", "count": 1, "distances_Å": {"Ni–Cl": 2.233}, "Hirshfeld_charge_e": -0.48, "Hirshfeld_spin": 0.02}, {"part": "tmeda", "count": 1, "distances_Å": {"Ni–N": [2.14, 4.239]}, "Hirshfeld_charge_e": -0.03, "Hirshfeld_spin": 0.02}], "angles_degrees": {"Cl–Ni–Cl": [155], "Cl–Ni–N": [83, 100, 106, 107], "N–Ni–N": [63]}, "zero_point_energy_eV": 6.207, "atoms_Å": "Ni 0.000 0.000 0.000; Cl -0.839 -2.057 0.389; Cl -0.136 2.202 -0.349; C 2.458 -1.154 1.063; N 2.075 -0.491 -0.184; C 2.890 0.705 -0.394; C 2.187 -1.434 -1.306; C 1.719 -0.823 -2.636; N 1.256 -1.784 -3.634; C 2.257 -2.768 -3.992; C -0.019 -2.401 -3.295; H 3.518 -1.488 1.035; H 1.795 -2.014 1.228; H 2.326 -0.453 1.901; H 3.962 0.442 -0.530; H 2.781 1.371 0.473; H 2.527 1.265 -1.264; H 3.236 -1.797 -1.385; H 1.545 -2.291 -1.053; H 0.891 -0.128 -2.419; H 2.530 -0.231 -3.094; H 2.478 -3.500 -3.184; H 3.201 -2.262 -4.259; H 1.918 -3.340 -4.872; H -0.396 -2.955 -4.171; H 0.031 -3.097 -2.435; H -0.749 -1.623 -3.028"}}], "notes_on_the_results": {"doubts": ["ωB97M-V lies 0.33 eV outside the other functionals' range for e⁻ + NiCl2(tmeda) → NiCl2⁻ + tmeda⁺ + e⁻, so the main value is unsure. In smaller compounds of transition metals where it did so, CCSD(T) usually lay towards the others.", "The double hybrid lies 0.63 eV outside the other functionals' range for e⁻ + NiCl2(tmeda) → NiCl(tmeda) + Cl⁺ + 2 e⁻. Either side may be wrong, as where one determinant describes a species badly.", "The doublet of NiCl2(tmeda)⁺ lies too close to its quartet to be sure of its spin.", "The methods disagree on the spin of NiCl2⁺: the quartet is lower in PBE0-D3(BJ) and r²SCAN-D4, by up to 0.57 eV. The relaxed NiCl2⁺ is taken as the doublet in every method.", "The methods disagree on the spin of NiCl2⁺: in CCSD(T) the quartet, at the neutral's structure, is 0.12 eV below the relaxed doublet that is given, in electronic energy.", "In ωB97M-V, NiCl2⁺ is a mixture of spins (⟨S²⟩ is 1.50, against 0.75 for a pure doublet), and no energy is corrected for that."]}, "run_times": ["ωB97X-D3(BJ) relaxations of a neutral species, with its vibrations, and its single points in four functionals and with spin–orbit coupling, and its ions at that structure, its Hartree–Fock orbitals and its dipole in small fields, in PySCF, 2 runs (26 to 27 atoms): 3,117 to 4,806 s each on 16 vCPUs (AMD EPYC).", "search over the ions' shapes, conformers and spins, with the learned potential OrbMol-v2, 4 runs (3 to 27 atoms): 20 to 220 s each on 4 vCPUs (AMD EPYC).", "ωB97X-D3(BJ) relaxations of a cation, with its vibrations, and its single points in four functionals and with spin–orbit coupling, in PySCF, 2 runs (26 to 27 atoms): 2,478 to 3,488 s each on 16 vCPUs (AMD EPYC).", "ωB97X-D3(BJ) relaxations of an anion, with its vibrations, and its single points in four functionals and with spin–orbit coupling, in PySCF (27 atoms): 4,706 s on 16 vCPUs (AMD EPYC).", "ωB97X-D3(BJ) relaxations of an anion, in PySCF (26 atoms): 1,927 s on 16 vCPUs (Intel Xeon).", "ωB97X-D3(BJ) relaxations of a neutral species, with its vibrations, and its single points in four functionals and with spin–orbit coupling, and its ions at that structure, its Hartree–Fock orbitals and its dipole in small fields, in PySCF, 2 runs (1 to 3 atoms): 20 to 566 s each on 4 vCPUs (AMD EPYC).", "ωB97X-D3(BJ) relaxations of a cation, with its vibrations, and its single points in four functionals and with spin–orbit coupling, in PySCF, 2 runs (1 to 3 atoms): 14 to 537 s each on 4 vCPUs (AMD EPYC).", "ωB97X-D3(BJ) relaxations of an anion, with its vibrations, and its single points in four functionals and with spin–orbit coupling, in PySCF, 2 runs (1 to 3 atoms): 13 to 558 s each on 4 vCPUs (AMD EPYC).", "ωB97X-D3(BJ) relaxations of a neutral species, with its vibrations, and its single points in four functionals and with spin–orbit coupling, and its ions at that structure, its Hartree–Fock orbitals and its dipole in small fields, in PySCF (24 atoms): 920 s on 8 vCPUs (AMD EPYC).", "ωB97X-D3(BJ) relaxations of a cation, with its vibrations, and its single points in four functionals and with spin–orbit coupling, in PySCF, 2 runs (24 atoms): 531 to 1,461 s each on 8 vCPUs (AMD EPYC).", "ωB97X-D3(BJ) relaxations of an anion, in PySCF (24 atoms): 140 s on 8 vCPUs (AMD EPYC)."]}